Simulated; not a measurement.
{"formula": "LaScNpO6", "space_group": "P-31c", "property": "magnetic ordering temperature, exchange couplings and magnons", "method": {"name": "r²SCAN+U (U = 1 eV on Np) fit to collinear orders' energies, with a classical Monte Carlo", "program": "The DFT code and UppASD 6.0.2", "known_error": "Our tests had too few crystals with such spins to give its error."}, "notes": ["These values belong to the calculated collinear order, which may well not be the real one, and another order would have others.", "The couplings are from the energies of collinear orders, with the relaxed crystal held. 10 runs were made, in cells of up to 36 atoms. The k-meshes have 16 to 48 points.", "The Curie–Weiss temperature is much rougher than an ordering temperature, and can have the wrong sign where couplings compete.", "With the same couplings, quantum spins S would have mean-field and Curie–Weiss temperatures (S + 1)/S times as large as these classical ones.", "With a U the couplings and magnons may still be too strong. Classical spins order too low, which can hide that in the temperature.", "The remaining notes are on the crystal's structure and ground state.", "The ground state's moments on neptunium are the spins alone, without the orbital moments that spin–orbit coupling brings. The real moments on neptunium, and their order, may be quite different, or they may vanish.", "With spin–orbit coupling a gap in r²SCAN+U is usually too narrow, so it needn't be nearer the real one than the gap without.", "r²SCAN+U can choose the wrong magnetic order, or give one to a crystal that really has none."], "caution": "Some of these results are doubtful; see the notes after them.", "values": {"curie_temperature_K": null}, "structure": {"cell": {"a": 5.547, "c": 10.132}, "sites": [["La", "2b", 0, 0, 0], ["Sc", "2c", "1/3", "2/3", 0.25], ["Np", "2d", "2/3", "1/3", 0.25], ["O", "12i", 0.0066, 0.3645, 0.6416]], "relaxed_in": "r²SCAN+U (U = 1 eV on Np)", "starting_structure": "a calculated one from the Alexandria database"}, "ground_state": {"method": "r²SCAN+U", "program": "dft", "energy_above_hull_meV_per_atom": 17, "magnetic_order": "ferromagnetic", "kind_of_order_is_decided_in_this_method": false}, "notes_on_the_results": {"notes": ["Because of the f moments of Np, none of the figures below is given as a value.", "They are fitted to E = −Σ J e·e over pairs of unit vectors, so a positive J favours parallel spins. There are 3 couplings, out to 8.2 Å, which take in those of longer bonds. The fit misses the energies by 0.00 meV per spin, where those energies span 0.37 meV per spin. The spins are Np 1.0 μB, by the orders' net moments. Spin–orbit coupling is left out, and the functional describes the f moments of Np badly, so what follows may be far from the truth.", "The chief couplings in meV, each with the first atom's number of such neighbours: Np–Np +0.07 (6 at 5.55 Å), +0.03 (6 at 5.99 Å), −0.02 (6 at 8.17 Å).", "All of one atom's couplings add up to: Np +0.43 meV.", "In the model this order is stable against every small turn, so no spiral, canting or other order lies lower.", "In a classical Monte Carlo (UppASD) it orders at 1.1 K, against 1.7 K in mean field. The Curie–Weiss temperature is +1.7 K for these classical spins.", "Magnons, by UppASD's linear spin-wave theory without anisotropy: their band is 1.5 meV wide, and the stiffness D of ħω = Dq² is 2.6 meV Å², the geometric mean of three principal values that run from 0.94 to 4.3. That is an exchange stiffness A of 0.01 pJ/m.", "The remaining notes are on the crystal's structure and ground state.", "The magnetic order is undecided, since the lowest states are too close to rank with confidence.", "The gap depends on the order: in r²SCAN+U and on the same k-points, another state, with opposed spins and no net moment, has a gap that is 0.10 eV wider."]}, "run_times": {"this_property": ["r²SCAN+U single point, 2 runs (18 atoms, 48 k-points, spin-polarised): 28 to 63 s each on 4 vCPUs (Intel Xeon).", "r²SCAN+U single point, 8 runs (36 atoms, spin-polarised): from 11 s (32 k-points) to 60 s (16 k-points) on 16 vCPUs, summing to 4.8 min.", "UppASD, classical Heisenberg Monte Carlo temperature scan with the model's ground state and spin waves (2 spins and 18 couplings per cell, supercells of some thousands of spins): 28 s on 16 vCPUs (AMD EPYC).", "Together these used 91 vCPU-minutes."]}}